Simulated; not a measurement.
{"formula": "NbTcP", "space_group": "Pnma", "property": "optical response and colour of a metal", "method": {"name": "r²SCAN", "program": "dft", "known_error": "In our tests on 21 metals, its reflectance near 633 nm missed the measured one by 4 percentage points in the median, but by 19 to 28 in copper, TiN and AuAl₂, and in an earlier test by 38 in VN."}, "notes": ["The spectrum is that of independent particles, without local fields or spin–orbit coupling. The free electrons' damping isn't calculated, but taken as 0.1 eV. The transitions between bands are smeared by 0.1 eV, and their lifetimes, which would smooth peaks and dips, are left out.", "A reflectance is a flat surface's at normal incidence, and the colour is that of its mirror reflection in daylight. They and ε are means over polarisations. The film is free-standing and has that mean ε, and the sunlight is AM1.5G. The sphere is far smaller than the wavelength, and a value for a range is a mean over photon energy.", "The lowest plasmon is taken as the first energy at which ε₁ rises through zero with an ε₂ under 2, or under 5 if that zero is sharp. The strongest peak of energy loss can lie far higher. Over 8 eV ε₁ often grazes zero, so the plasmon can be many eV wide, and another zero could have counted. Its energy hasn't been tested against measurement."], "values": {"unscreened_plasma_energy_of_free_electrons_eV": 3.22, "least_unscreened_plasma_energy_over_polarisations_eV": 2.81, "polarisation_of_plasmon_and_onset": "along c", "lowest_plasmon_eV": 22.63, "interband_onset_eV": null, "reflectance_percent": {"450 nm": 56, "550 nm": 55, "633 nm": 55, "650 nm": 55}, "permittivity_at_633_nm": {"ε1": 8.3, "ε2": 27}, "interband_ε2": {"0.5 eV": 60, "0.75 eV": 49, "1 eV": 51, "1.25 eV": 42, "1.5 eV": 29, "2 eV": 27, "3 eV": 21, "5 eV": 12}, "colour_CIELAB": {"L*": 79, "a*": 1, "b*": 0, "C*": 1}, "sunlight_absorbed_by_an_opaque_piece_percent": 41, "daylight_through_a_10_nm_film_percent": 16, "width_of_hyperbolic_range_eV": 0.0, "absorption_of_a_small_sphere_in_water_um2_per_um3": {"400 to 700 nm": 10, "700 to 1350 nm": 4.1}, "mean_interband_ε2_from_800_to_2500_nm": 46}, "structure": {"cell": {"a": 6.243, "b": 3.815, "c": 7.282}, "sites": [["Nb", "4c", 0.0249, 0.25, 0.1759], ["Tc", "4c", 0.1547, 0.25, 0.5579], ["P", "4c", 0.2756, 0.25, 0.8724]], "relaxed_in": "r²SCAN", "starting_structure": "a guess, made by putting other elements into another crystal's structure, and relaxing or resizing it with learned potentials"}, "ground_state": {"method": "r²SCAN", "program": "dft", "energy_above_hull_meV_per_atom": 0, "magnetic_order": "none"}, "notes_on_the_results": {"notes": ["The free electrons' plasma energy is 3.22 eV (3.3 along a, 2.8 along b and 3.6 along c). The plasmon is given for light polarised along c, where the crystal conducts best. That polarisation's ε₁ first rises through zero at 0.79 eV, but with an ε₂ of 45 that is too damped to count as a plasmon. The lowest zero that is sharp, or has little loss, is the plasmon at 22.63 eV.", "For light polarised along c, the ε₂ of the transitions between bands is already over 1 at 0.3 eV, the lowest energy that is looked at, so no onset is given. A clear window, in which it stays under 1 just above the plasmon, is looked for only where the plasmon lies under 5 eV.", "At 633 nm, depending on the polarisation, it reflects 50% along a, 57% along b and 58% along c, a contrast of 8 points.", "The absorption of a small sphere of it in water has no strong, clear peak between 0.5 and 5 eV, but rises to 41 μm² per μm³ by 5 eV. The sphere's plasmon needs ε₁ near −3.5 and a small ε₂.", "From 2.26 eV to 6.79 eV, ε₁ is negative for one polarisation and positive for another, and that is the widest of several such stretches. But to count as hyperbolic it has to be larger in size than ε₂ in both, and no such range is 0.05 eV wide. Within that stretch it comes nearest at 4.00 eV, where ε is −0.73 + 15i along a, 2.4 + 10i along b and −2.7 + 12i along c."]}, "run_times": {"this_property": ["r²SCAN single point with independent-particle optics (12 atoms, 320 k-points, 160-point k-mesh for the optics, 162 bands, k·p interpolation between the k-points): 1.9 min on 4 vCPUs (Intel Xeon)."]}}